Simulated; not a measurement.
{"formula": "SrZrN2", "space_group": "I-42d", "property": "Bader charges", "method": {"name": "r²SCAN, with Bader's analysis of the density", "program": "our DFT code", "known_error": "In our tests on over 100 crystals, our DFT code's and VASP's mean charges of an element differed by 0.01 e in the median, and by about 0.3 e at most, in perchlorates, where our DFT code's match a calculation with all the electrons."}, "notes": ["A Bader charge is not an oxidation state: in a salt it's usually smaller, and in an alloy it also counts how the atoms share the space.", "Our own script averages the atoms' charges, and gives any maximum of the density on a bond between two like atoms of a non-metal or metalloid to those atoms.", "The remaining notes are on the crystal's structure and ground state.", "The gap in r²SCAN is typically 20 to 30% too narrow, by our tests."], "caution": "The crystal's structure or ground state is in some doubt; see the notes after the results.", "structure": {"cell": {"a": 5.82, "c": 8.424}, "sites": [["Sr", "4a", 0, 0, 0], ["Zr", "4b", 0, 0, 0.5], ["N", "8d", 0.3197, 0.25, 0.125]], "relaxed_in": "r²SCAN", "starting_structure": "a calculated one from the Alexandria database"}, "values": {"mean_charges_e": {"Sr": 1.48, "Zr": 2.22, "N": -1.85}, "mean_basin_volumes_Å3": {"Sr": 18.7, "Zr": 13.2, "N": 19.7}}, "ground_state": {"method": "r²SCAN", "program": "our DFT code", "energy_above_hull_meV_per_atom": 79, "magnetic_order": "none"}, "notes_on_the_results": {"notes": ["The remaining notes are on the crystal's structure and ground state.", "The crystal lies 79 meV per atom above another structure of this formula, one from the Materials Project in space group P4/nmm.", "Another structure of this formula, one from the Materials Project in space group R-3m, lies 76 meV per atom below the crystal."]}, "run_times": {"this_property": ["Our DFT code, r²SCAN single point with Bader charges (8 atoms, 7×7×7 k-mesh): 18 s on 4 vCPUs (Intel Xeon)."]}}